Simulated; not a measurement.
{"formula": "CeFe4P12", "space_group": "Im-3", "property": "the gap in a hybrid made for molecules, with unscreened exchange at long range", "method": {"name": "a long-range corrected hybrid, starting from the crystal as relaxed in r²SCAN", "program": "dft", "settings": {"hybrid": "CAM-B3LYP"}, "run_in": "CAM-B3LYP", "as_run": ["The DFT code calculated the crystal as relaxed in r²SCAN, with no atom moved, in CAM-B3LYP, which has 19% exact exchange at short range and 65% at long range, with parameters fitted to molecules."], "in_general": "CAM-B3LYP (Yanai et al., 2004) and LC-ωPBE (Vydrov and Scuseria, 2006) lack a crystal's screening. Spin–orbit coupling and zero-point motion are left out. Allowing for those, in our tests CAM-B3LYP's gaps were 1 to 3 eV too wide in semiconductors and main-group oxides, and LC-ωPBE's 4 to 5, reaching 5 and 7 with partly filled d shells. CAM-B3LYP was within about 1 eV in alkali halides and alkaline-earth fluorides. The DFT code gives the levels and the moments. Our own scripts find the band edges, taking levels between the k-mesh's points from a like hybrid of shorter range.", "caveats": ["If this gap lies between the filled and the empty d levels of Fe, a hybrid may overstate it, since in pyrite HSE06 sets such levels over 1 eV farther apart than GW does (Zhang and Jiang, 2021, Front. Chem. 9, 747972)."]}, "notes": ["The DFT code calculated the crystal as relaxed in r²SCAN, with no atom moved, in CAM-B3LYP, which has 19% exact exchange at short range and 65% at long range, with parameters fitted to molecules."], "structure": {"cell": {"a": 7.761}, "sites": [["Ce", "2a", 0, 0, 0], ["Fe", "8c", 0.25, 0.25, 0.25], ["P", "24g", 0, 0.151, 0.3513]], "relaxed_in": "r²SCAN", "starting_structure": "a calculated one from the Materials Project"}, "values": {"band_gap_by_CAM-B3LYP_in_eV": 3.44}, "notes_on_the_results": {"notes": ["Band gap (CAM-B3LYP): 3.44 eV, indirect, from Γ to H. The least direct gap is 4.08 eV, at N. If this gap lies between the filled and the empty d levels of Fe, a hybrid may overstate it, since in pyrite HSE06 sets such levels over 1 eV farther apart than GW does (Zhang and Jiang, 2021, Front. Chem. 9, 747972). r²SCAN's own gap is 0.55 eV, from Γ to a point near k = (0.46, 0, 0.32), and its least direct gap is 0.60 eV. Here k is in the reciprocal axes of the conventional cell."]}, "run_times": {"this_calculation": ["CAM-B3LYP single point (17 atoms, 4×4×4 k-mesh): 55 s on 16 vCPUs (AMD EPYC).", "The DFT code, double-range-separated hybrid single point with band energies (17 atoms, 4×4×4 k-mesh, bands at 1 k-point): 41 s on 16 vCPUs (AMD EPYC).", "Together these used 26 vCPU-minutes."]}}